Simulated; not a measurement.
{"formula": "Nb3AsTe3", "space_group": "P6_3/m", "property": "phonon-limited electrical resistivity", "method": {"name": "Harmonic phonons and their coupling to the electrons by linear response in r²SCAN, without spin–orbit coupling, and then the Boltzmann equation, whose result our own script scales to the converged plasma energy", "program": "dft", "known_error": "In our tests it gave 0.35 to 1.6 times the measured resistivities of 37 compounds, and typically 0.85 times."}, "notes": ["The mesh of phonons stands for a supercell 14 Å wide. The electrons' smearing of 0.4 eV, with which the phonons were calculated, can hide a weak charge-density wave. For the sums over the Fermi surface, the phonons and their coupling were interpolated onto a much denser mesh.", "The resistivity that is given without an axis is the inverse of the conductivity's mean over directions, the mean free path is a mean too, and the plasma energy a root mean square.", "In our tests on 20 superconductors, λ in r²SCAN was typically 1.5 times the value inferred from experiment."], "caution": "Some of these results are doubtful; see the notes after them.", "values": {"resistivity_300K_microohm_cm": 140, "resistivity_by_axis_300K_microohm_cm": {"a": 220, "c": 78}, "resistivity_rise_300K_percent_per_K": 0.36, "resistivity_77K_microohm_cm": 23, "resistivity_of_8nm_wire_along_best_of_three_axes_300K_microohm_cm": 100, "current_weighted_mean_free_path_300K_nm": 4.0, "drude_lifetime_300K_fs": 13, "electronic_thermal_conductivity_by_wiedemann_franz_300K_W_per_m_K": 5.3, "plasma_energy_eV": 1.6, "plasma_energy_by_axis_eV": {"a": 1.2, "c": 2.2}, "root_mean_square_fermi_speed_1e6_m_per_s": 0.28, "states_of_both_spins_at_fermi_level_per_eV_per_atom": 0.33, "electron_phonon_coupling_lambda": 0.29, "transport_electron_phonon_coupling": 0.3, "phonon_energy_below_which_half_of_the_transport_coupling_lies_meV": 14, "phonon_energy_below_which_half_of_the_resistivity_at_77K_lies_meV": 12}, "structure": {"cell": {"a": 10.495, "c": 3.581}, "sites": [["Nb", "6h", 0.5043, 0.1256, 0.25], ["As", "2c", "1/3", "2/3", 0.25], ["Te", "6h", 0.3305, 0.2788, 0.25]], "relaxed_in": "r²SCAN", "starting_structure": "a calculated one from the Materials Project"}, "ground_state": {"method": "r²SCAN", "program": "dft", "energy_above_hull_meV_per_atom": 0, "magnetic_order": "none"}, "notes_on_the_results": {"notes": ["The density of states is averaged over much less than 0.1 eV, and a mean over that range differs from it.", "In μΩ cm, the resistivity is 1207 times the transport coupling, λ_tr, over the square of the plasma energy in eV, times 0.96 for how fully 300 K excites the phonons, and times 1.05 for the rest: the current favours the states that scatter least, and the bands change within kT of the Fermi level. The rise with temperature and the value at 77 K are by Ziman's formula, which at 77 K lay 10 to 80% above the full Boltzmann equation in our tests.", "The wire is a square one along c, the best of three directions at right angles, whose walls scatter every electron diffusely. Wires in other directions may differ: in our two tests on cubic metals, they gave up to 7% more in NiAl, and about twice as much in ReO₃.", "The mean free path isn't scaled to the converged plasma energy, and its convergence with the mesh for the Fermi surface wasn't checked. With an eighth of the points on the mesh for the Fermi surface, the resistivity comes out within 1%, and the wire's differs by 1%. The density of states on the mesh for the Fermi surface is 4% below the converged one, so λ is probably about as much too low. The figure that is given for the states at the Fermi level is the converged one, and not the mesh's. The phonons' own mesh wasn't refined."]}, "run_times": {"this_property": ["r²SCAN single point, 2 runs (14 atoms): 6 s (63 k-points) and 16 s (350 k-points) on 4 vCPUs.", "r²SCAN relaxation (14 atoms, 176 k-points, 4 steps): 14 s on 4 vCPUs (Intel Xeon 6975P-C).", "r²SCAN DFPT electron–phonon coupling with its ground state, Boltzmann resistivity and Eliashberg equations (14 atoms, 128 k-points, 16-point q-mesh, 3,456-point fine k- and q-mesh): 21 min on 60 vCPUs (Intel Xeon).", "Together these used 21 vCPU-hours."]}}